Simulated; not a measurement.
{"formula": "Ag2CdSiS4", "space_group": "Pmn2_1", "property": "piezoelectric response", "method": {"name": "r²SCAN, from the Berry phases and stresses of strained cells, the Born charges and the vibrations at Γ, at 0 K", "program": "dft", "known_error": "In our tests of r²SCAN on three crystals like wurtzite, d₃₃ was 2 to 20% from the measured one, and a soft crystal's coefficients, or those whose electrons' and atoms' parts largely cancel, can be much further off."}, "notes": ["The coefficients are the independent ones of one domain, in Voigt's notation, with x along a and y in the plane of a and b. e is for a held strain, and d for a free crystal.", "The remaining notes are on the crystal's structure and ground state.", "r²SCAN puts Cu's and Ag's filled d levels too high, so such a compound's gap is typically 0.6 to 1.1 eV too narrow, and can close."], "values": {"largest_longitudinal_e_C_per_m2": 0.47, "largest_longitudinal_d_pC_per_N": 9.4, "largest_shear_d_pC_per_N": 17.4, "size_of_hydrostatic_d_pC_per_N": 0.6, "largest_longitudinal_g_mV_m_per_N": 109, "largest_thickness_coupling_k2_percent": 2.6, "largest_shear_thickness_coupling_k2_percent": 6.6, "largest_clamped_film_e31f_C_per_m2": 0.49, "largest_harvesting_figure_GPa": 3.0, "e_C_per_m2": {"e15": -0.19, "e24": -0.23, "e31": -0.17, "e32": -0.25, "e33": 0.47}, "d_pC_per_N": {"d15": -12.0, "d24": -17.4, "d31": -2.4, "d32": -7.6, "d33": 9.4}, "elastic_constants_GPa": {"C11": 78.4, "C12": 49.4, "C13": 41.7, "C22": 83.0, "C23": 53.0, "C33": 104, "C44": 13.3, "C55": 15.6, "C66": 13.7}}, "structure": {"cell": {"a": 7.648, "b": 7.045, "c": 6.606}, "sites": [["Ag", "4b", 0.2397, 0.173, 0], ["Cd", "2a", 0, 0.3633, 0.4814], ["Si", "2a", 0, 0.6766, 0.9834], ["S", "2a", 0, 0.3945, 0.8679], ["S", "2a", 0, 0.6815, 0.3057], ["S", "4b", 0.2263, 0.8279, 0.88]], "relaxed_in": "r²SCAN", "starting_structure": "a calculated one from the Materials Cloud three-dimensional crystals database, as copied in the data set Massive Atomic Diversity"}, "ground_state": {"method": "r²SCAN", "program": "dft", "energy_above_hull_meV_per_atom": 0, "magnetic_order": "none"}, "notes_on_the_results": {"notes": ["The longitudinal e is largest in size along c, at +0.47 C/m². Of that, −0.58 comes from the electrons with the atoms held, and +1.05 from the atoms' shifts.", "A plate's most nearly longitudinal thickness vibration has a coupling k² of up to 2.6%, with the plate's normal along c. Along it, the static permittivity with the cell held is 9.0, and the stiffness against stretching is 104 GPa. A shear thickness vibration's k² is up to 6.6%, with the normal along (x, y, z) = (0.00, 0.53, 0.85).", "In a film that its substrate holds in the plane, the transverse coefficient e₃₁,f, which is the charge on its faces for a stretch in the plane, is up to 0.49 C/m² in size, with the film's normal along c. The harvesting figure e₃₁,f²/ε is up to 3.0 GPa, with the normal along c, where the film's relative permittivity is 9.2.", "In size, the largest longitudinal d is 9.4 pC/N, along c. The largest voltage coefficient g of a plate with electrodes on its faces, which is d over the free crystal's permittivity, both along its normal, is 109 mV m/N, along c. The largest shear coefficient of any cut is 17.4 pC/N in size, with the field along b, and the shear in a plane that contains the field. The hydrostatic coefficient, which is the polarisation that an equal pressure on all sides gives, is 0.6 pC/N in size. For a field along the polar axis, in whichever sense gives the larger result, the least of the three principal strain coefficients is −7.6 pC/N."]}, "run_times": {"this_property": ["r²SCAN DFPT Γ-point phonons, permittivity and Born charges with their ground state (16 atoms, 48 k-points, 384-point k-mesh for the field's response in a reduced basis): 7.0 min on 16 vCPUs (AMD EPYC).", "r²SCAN single point with Berry-phase polarisation (16 atoms, 5×5×5 k-mesh): 1.9 min on 4 vCPUs (Intel Xeon).", "r²SCAN single point with Berry-phase polarisation, 6 runs (16 atoms, 5×5×5 k-mesh): 29 to 57 s each on 16 vCPUs, summing to 4.2 min.", "Together these used 3.1 vCPU-hours."]}}